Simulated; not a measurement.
{"material": "amorphous Ge₁₂Si₈Te₈₀", "nominal_atomic_percent": {"Ge": 12.0, "Si": 8.0, "Te": 80.0}, "how_its_cells_were_made": "A learned potential (a NEP) cooled 6 melts of about 100 atoms (starting temperature 1200 K) at 0.7 K/ps, under 0.3 GPa, and another, PET-MAD, annealed them. VASP, in r²SCAN+rVV10 without spin, then relaxed each glass's atoms and volume at 0 K. The melts were cooled under a load, which was chosen to bring six trial glasses near their measured densities. So fast a quench leaves more disorder than a real glass has, and the composition may really crystallise or unmix.", "cell": "Number 1 of 6. One cell's values scatter about the glass's.", "atoms_in_the_cell": {"Ge": 12, "Si": 8, "Te": 80}, "structure": {"method": "A learned potential's quench, last relaxed in r²SCAN+rVV10 by our DFT code.", "cubic_cell_side_angstrom": 15.321, "positions_angstrom": {"Ge": [[0.95, 1.37, 2.27], [4.24, 14.89, 1.67], [1.86, 4.1, 12.08], [15.08, 1.05, 6.16], [5.36, 12.98, 8.05], [1.7, 10.03, 12.68], [5.9, 7.68, 4.46], [12.55, 13.62, 7.44], [4.11, 11.97, 14.04], [0.05, 12.59, 5.53], [9.4, 7.45, 5.69], [12.18, 1.49, 9.62]], "Si": [[8.72, 2.2, 9.61], [14.97, 4.24, 4.41], [7.83, 15.24, 2.43], [10.7, 12.68, 2.18], [8.67, 3.51, 2.08], [5.26, 1.39, 8.59], [13.57, 10.31, 2.65], [14.87, 6.41, 7.56]], "Te": [[11.96, 7.64, 5.31], [11.46, 0.51, 11.97], [5.26, 0.58, 10.97], [13.2, 3.17, 5.92], [14.44, 11.67, 7.72], [2.34, 13.95, 5.63], [2.37, 4.81, 9.46], [7.92, 10.02, 12.72], [12.38, 4.05, 9.98], [7.99, 12.16, 5.51], [11.17, 7.64, 11.98], [4.01, 4.32, 13.64], [10.03, 14.71, 3.53], [13.54, 14.38, 4.9], [15.16, 3.9, 8.12], [15.08, 4.96, 13.42], [6.41, 15.14, 7.0], [12.13, 7.98, 15.05], [10.49, 10.09, 10.93], [4.44, 2.13, 1.9], [5.91, 10.28, 14.79], [14.18, 0.11, 8.72], [8.96, 4.87, 5.73], [14.88, 1.44, 13.89], [8.6, 6.4, 14.67], [4.13, 9.33, 3.45], [13.66, 7.86, 2.2], [15.23, 13.38, 11.73], [4.69, 8.24, 10.45], [5.76, 4.19, 11.51], [6.0, 13.61, 3.09], [8.71, 11.69, 1.03], [8.42, 8.58, 7.87], [0.47, 14.08, 14.33], [8.02, 0.27, 11.27], [7.47, 2.05, 3.78], [1.75, 2.77, 4.4], [10.06, 2.15, 0.46], [1.83, 11.19, 15.09], [4.65, 14.48, 14.44], [2.75, 10.44, 7.93], [2.86, 1.81, 8.29], [0.94, 6.83, 15.02], [12.42, 13.27, 11.58], [6.84, 3.4, 8.39], [8.85, 13.17, 9.58], [4.09, 7.97, 1.06], [6.69, 6.8, 11.68], [7.99, 0.36, 15.25], [13.89, 7.53, 11.06], [6.51, 11.95, 10.24], [11.14, 5.36, 15.08], [5.48, 11.07, 6.29], [13.67, 1.62, 2.08], [13.48, 11.05, 0.23], [12.51, 13.58, 0.65], [2.85, 7.67, 12.65], [0.48, 10.72, 3.76], [10.23, 1.16, 7.91], [2.69, 13.16, 8.37], [14.23, 4.32, 1.98], [4.12, 4.97, 6.38], [5.6, 7.32, 7.07], [9.98, 11.51, 13.8], [2.73, 5.66, 1.82], [14.59, 10.23, 11.6], [1.23, 7.45, 9.15], [10.38, 4.89, 3.32], [0.29, 6.59, 5.14], [9.87, 3.76, 11.24], [5.16, 5.22, 3.72], [11.59, 11.11, 3.97], [1.75, 14.16, 2.45], [1.12, 1.62, 11.57], [6.84, 4.7, 0.74], [12.68, 7.59, 8.08], [8.2, 8.46, 3.6], [3.31, 11.79, 11.55], [9.71, 11.05, 7.43], [2.22, 2.17, 0.13]]}}, "density": {"method": "The volume that VASP's r²SCAN+rVV10 gave after the learned potential's quench.", "known_error": "It was about 4% under the measured density in 32 chalcogenide glasses and films.", "g_per_cm3": 5.22}, "thermal_conductivity": {"method": "Calculated by the harmonic theory of Allen and Feldman, in r²SCAN+rVV10 without spin, by our plane-wave PAW DFT code. That relaxed the cell's atoms again at its volume, to 0.003 eV/Å, and found its force constants by perturbation theory, at 300 eV and Γ. They were interpolated to 4×4×4 wavevectors, with the long-ranged forces of the Born charges. A mode's diffusivity sums its couplings to the others by the heat flux, and we gave that sum's delta function a Gaussian's standard deviation of 0.28 meV, which is four spacings of the lower half of the modes. The modes have Bose–Einstein statistics, and the structure is frozen at every temperature. Anharmonicity, the long free paths of sound waves, any electrons' heat and a film's interfaces are left out.", "known_error": "It usually reads low, and it failed its check on changes. For about 35 chalcogenide glasses and films at room temperature, it gave a median of about 0.75 of the measured value, and 0.6 to 1.15 for eight in ten. Most bulk selenides read about 0.7, as did Ge₂Sb₂Te₅, the best-measured film, while one laboratory's films and two Te-rich glasses mostly read high. It followed the changes among bulk Ge–Ga–Se glasses, but among like tellurides it did worse than assuming none. Other temperatures are unchecked, and many such glasses soften or crystallise below 600 K.", "at_300_k_w_per_m_k": 0.117, "along_x_y_and_z_at_300_k_w_per_m_k": [0.117, 0.121, 0.112], "by_temperature_w_per_m_k": {"100 K": 0.111, "150 K": 0.115, "200 K": 0.116, "250 K": 0.116, "300 K": 0.117, "400 K": 0.117, "500 K": 0.117, "600 K": 0.117}}, "dielectric_response": {"method": "Perturbation theory in r²SCAN+rVV10 by our DFT code, on one shifted k-point, with the ions' part from the harmonic modes at Γ. One soft mode can dominate that part in a cell.", "known_error": "These weren't checked against measurements, and defect levels in a quenched cell's gap can inflate them. In 99 chalcogenide cells the electronic constant was a median 6% above that of a method in VASP, and the static one 9%. In this cell, the program warned that the k-points may be too few for this response.", "electronic_dielectric_constant": 14.3, "static_dielectric_constant": 23.6, "mean_born_charges_e": {"Ge": 2.13, "Si": 1.98, "Te": -0.52}}, "run_times": ["r²SCAN+rVV10 relaxation, perturbation theory with a field and Allen–Feldman sums in our DFT code (100 atoms): 3,144 s on 16 vCPUs (AMD EPYC)."]}